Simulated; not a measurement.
{"formula": "ZnMn2O4", "space_group": "Cm", "property": "magnetic ground state among collinear orders", "method": {"name": "r²SCAN+U (U = 1.7 eV on Mn)", "program": "dft", "known_error": "On oxides and halides with a U in our tests, it told rightly whether a magnet has a net moment or is an antiferromagnet in 158 of 184, missed measured ordered moments by 0.3 μB on average, and gave an order to 10 of 11 that really have none. Its competing phases and elements may have used any of our builds. Put on one zero, their energies agreed within 0.13 meV per atom in nine of ten, but about one magnetic run in fifty ended in another state."}, "notes": ["The moments are spins alone, and a site's is that within a sphere whose radius is about 0.4 of its atom's shortest bond.", "A label such as Mn2 counts that element's sites, in the structure's order.", "In our tests on oxides, the gap in r²SCAN with a U missed measured ones by 0.5 eV on average, and was about as often too wide as too narrow.", "With a U, an order of the d orbitals can distort a crystal far more than it really does."], "caution": "Some of these results are doubtful; see the notes after them.", "structure": {"cell": {"a": 10.178, "b": 6.029, "c": 6.046, "beta": 125.49}, "sites": [["Zn", "2a", 0, 0, 0], ["Zn", "2a", 0.374, 0, 0.6035], ["Mn", "2a", 0.3749, 0, 0.1032], ["Mn", "2a", 0.7505, 0, 0.205], ["Mn", "4b", 0.1247, 0.2508, 0.6008], ["O", "2a", 0.1275, 0, 0.4021], ["O", "2a", 0.1441, 0, 0.885], ["O", "2a", 0.6026, 0, 0.3195], ["O", "2a", 0.6191, 0, 0.7952], ["O", "4b", 0.3609, 0.2261, 0.8582], ["O", "4b", 0.3898, 0.2212, 0.348]], "relaxed_in": "r²SCAN+U (U = 1.7 eV on Mn)", "starting_structure": "a calculated one from the Alexandria database"}, "values": {"magnetic_order": "antiferromagnetic", "kind_of_order_is_decided_in_this_method": true, "net_moment_μB_per_formula_unit": 0.0, "site_moments_μB": {"Mn2": [3.94, -3.94], "Mn1": [2.72, -2.72], "Mn3": [3.39, -3.39], "O2": [0.11, -0.11], "O3": [0.09, -0.09]}, "list_of_orders": [{"order": "the ground state's order (spins opposed in none of the Mn1–Mn3 pairs at 3.00 Å, none of the Mn2–Mn3 pairs at 3.44 Å and all of the Mn1–Mn2 pairs at 3.52 Å)", "energy_meV_per_magnetic_atom": -8.7}, {"order": "parallel spins", "energy_meV_per_magnetic_atom": 0}, {"order": "spins opposed in none of the Mn1–Mn3 pairs at 3.00 Å, all of the Mn2–Mn3 pairs at 3.44 Å and all of the Mn1–Mn2 pairs at 3.52 Å", "energy_meV_per_magnetic_atom": 0.1}, {"order": "spins opposed in all of the Mn1–Mn3 pairs at 3.00 Å, all of the Mn2–Mn3 pairs at 3.44 Å and none of the Mn1–Mn2 pairs at 3.52 Å", "energy_meV_per_magnetic_atom": 16.4}]}, "ground_state": {"method": "r²SCAN+U", "program": "dft", "energy_above_hull_meV_per_atom": 49}, "notes_on_the_results": {"notes": ["By their coarse meshes of k-points, the list's energies can be several meV off.", "The crystal's relaxation began in space group R3m with 14 atoms in the primitive cell, and didn't keep that symmetry.", "The crystal lies 49 meV per atom above another structure of this formula, a measured one (COD 9012842) in space group I4_1/amd.", "Spins are parallel out to 3.46 Å, and opposed in all of the Mn1–Mn2 pairs at 3.50 Å and in all of the Mn2–Mn3 pairs at 3.63 Å.", "This is the lowest state found from 18 collinear starts. The list's distances and energies, per Mn, are from rougher runs with fewer k-points, on the structure relaxed from parallel spins. With the two compared states relaxed and with the full k-points, this state lies 9.6 meV per Mn below parallel spins. The list leaves out further states, from +1.6 up.", "The electrons with a U may settle in several states, and this is the lowest that a search found in this cell. The orbitals with a U have less symmetry than the starting structure, and the atoms were free to follow."]}}